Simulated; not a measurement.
{"formula": "CuNi2SeS2", "space_group": "Cmc2_1", "property": "magnetic ordering temperature, exchange couplings and magnons", "method": {"name": "r²SCAN linear response, with a classical Monte Carlo", "program": "The DFT code and UppASD 6.0.2"}, "notes": ["The spins are turned slightly, with all the electrons free to relax, and the energy is mapped on E = −Σ J e·e over pairs of unit vectors, so a positive J favours parallel spins.", "The model leaves out anisotropy, which can hold a collinear order against a small gain.", "The Curie–Weiss temperature is much rougher than an ordering temperature, and can have the wrong sign where couplings compete.", "A coupling's neighbours are the number of such pairs that an atom of its first site has, on average.", "The remaining notes are on the crystal's structure and ground state.", "Without a U, r²SCAN can turn an insulating sulfide or selenide with moments into a metal, as r²SCAN did GaV₄S₈ in our tests, though most such metals had no gap in HSE06 either.", "r²SCAN can give a metal moments that are too large, or that the real one lacks, and can choose the wrong order."], "caution": "Some of these results are doubtful; see the notes after them.", "structure": {"cell": {"a": 10.837, "b": 6.172, "c": 6.313}, "sites": [["Cu", "4a", 0, 0.1812, 0], ["Ni", "8b", 0.1744, 0.3594, 0.4898], ["Se", "4a", 0, 0.1872, 0.6239], ["S", "8b", 0.1739, 0.3206, 0.1388]], "relaxed_in": "r²SCAN", "starting_structure": "a calculated one from the Alexandria database"}, "values": {"neel_temperature_K": null, "mean_field_temperature_K": null, "curie_weiss_temperature_K": -229, "model_keeps_the_order": false, "magnon_bandwidth_meV": null, "mean_spins_with_what_they_induce_μB": {"Ni": 1.33}, "chief_couplings": [{"pair": "Ni–Ni", "distance_Å": 3.49, "neighbours": 2, "spins": "opposed", "J_meV": -15.1}, {"pair": "Ni–Ni", "distance_Å": 3.6, "neighbours": 2, "spins": "parallel", "J_meV": -4.4}, {"pair": "Ni–Ni", "distance_Å": 3.78, "neighbours": 1, "spins": "opposed", "J_meV": -13.3}, {"pair": "Ni–Ni", "distance_Å": 3.8, "neighbours": 2, "spins": "opposed", "J_meV": -7.8}, {"pair": "Ni–Ni", "distance_Å": 5.99, "neighbours": 2, "spins": "opposed", "J_meV": 4.5}, {"pair": "Ni–Ni", "distance_Å": 6.24, "neighbours": 2, "spins": "parallel", "J_meV": 1.7}, {"pair": "Ni–Ni", "distance_Å": 6.24, "neighbours": 2, "spins": "parallel", "J_meV": 0.6}, {"pair": "Ni–Ni", "distance_Å": 7.24, "neighbours": 2, "spins": "opposed", "J_meV": -2.0}]}, "ground_state": {"method": "r²SCAN", "program": "dft", "energy_above_hull_meV_per_atom": 80, "magnetic_order": "antiferromagnetic"}, "notes_on_the_results": {"notes": ["In this calculation it is a metal.", "All of one atom's couplings add up to: Ni +59.4 meV. In such a sum each counts as positive where it favours this order. The model fades them out between 12 and 24 Å, and each sum is of the faded ones, though the chief couplings are given whole. In the model, parallel spins lie 59 meV per spin above this order, with the structure held.", "Cooled in UppASD, the model ends in a spiral or canted state, 8.6 meV per spin below this order. That gain is 22.5% of the cooled state's energy. In that state the Ni–Ni pairs at 3.60 Å that are parallel in this order have a mean cosine of −0.07, and the Ni–Ni pairs at 5.99 Å that are opposed in this order have a mean cosine of +0.60.", "In a classical Monte Carlo (UppASD) the cooled state orders at 218 K, against 296 K in mean field. Since that state isn't the collinear order that was calculated, neither of its temperatures is given as a value. Couplings from small turns may not hold so far from the calculated order, so they suggest only that turning some spins would lower it.", "The response is on a k-mesh of 512 points, with a smearing of 0.1 eV.", "A metal's distant couplings converge slowly. In our test on 142 metals of up to 16 atoms, by the force theorem, a k-mesh 1.5 times as fine, with the couplings faded out by 36 Å, changed the mean-field temperature by a median 1%. It changed those stiffnesses and magnon speeds that we would give as values by a median 3%, and one in ten by over 14%, and it reversed the order's stability against small turns in 9 of the metals."]}, "run_times": {"this_property": ["r²SCAN single point (12 atoms, 72 k-points, spin-polarised, light settings): 33 s on 4 vCPUs (Intel Xeon).", "r²SCAN single point with exchange couplings (12 atoms, 8×8×8 k-mesh, spin-polarised): 17 min on 16 vCPUs (Intel Xeon).", "UppASD, classical Heisenberg Monte Carlo temperature scan with the model's ground state (4 spins and 2,228 couplings per cell, supercells of some thousands of spins): 9.9 min on 2 vCPUs (AMD EPYC).", "Together these used 5.0 vCPU-hours."]}}